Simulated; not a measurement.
{"formula": "LaNiB3O7", "space_group": "Cmme", "property": "relaxed structure and formation energy", "method": {"name": "r²SCAN+U (U = 2.4 eV on Ni)", "program": "dft", "known_error": "On oxides and halides with a U in our tests, it missed measured formation enthalpies by 0.03 eV per atom and volumes by 1% on average. Its competing phases and elements may have used any of our builds. Put on one zero, their energies agreed within 0.13 meV per atom in nine of ten, but about one magnetic run in fifty ended in another state."}, "notes": ["A learned potential took the relaxation's first steps, and DFT finished it. No distortion of lower symmetry was looked for, except any that an order of spins or orbitals brings, so the crystal may be unstable against one.", "The hull is built from a list of measured and predicted phases of these elements, in the same method. Most of those were relaxed by a learned potential and then loosely by DFT, which in a few left the potential's cell as it was.", "The energies of the metals with a U, and of O₂, F₂ and Cl₂, each have a shift that is fitted to measured formation enthalpies.", "A label such as B1 counts that element's sites, in the structure's order.", "Our list of phases has no other structure of this formula, so none was compared.", "In our tests on oxides of divalent Mn or Ni, the gap in r²SCAN with a U was mostly too narrow, by up to 1.8 eV.", "r²SCAN+U can choose the wrong magnetic order, or give one to a crystal that really has none."], "values": {"formation_energy_eV_per_atom": -2.793, "energy_above_hull_meV_per_atom": 0, "band_gap_eV": 3.93, "gap_is_direct": false, "least_direct_gap_eV": 3.94, "density_g_per_cm3": 5.19, "volume_Å3_per_atom": 9.13, "magnetic_order": "antiferromagnetic", "kind_of_order_is_decided_in_this_method": true, "net_moment_μB_per_formula_unit": 0.0, "dimensions_of_bonding": 3, "is_polar": false, "nearest_neighbours_Å": {"B–O": 1.4, "Ni–O": 1.98, "La–O": 2.51}, "neighbours": {"La": "10 O (2 at 2.51, 4 at 2.63 and 4 at 2.66 Å)", "Ni": "6 O (2 at 1.98 and 4 at 2.09 Å) [NiO₆ octahedron, angles 69 to 111°]", "B1 and B2": "4 O at 1.40 to 1.52 Å", "O1": "2 B at 1.49 Å (131° apart) and 2 La at 2.51 Å", "O2": "1 B at 1.40 Å, 1 Ni at 1.98 Å (B–O–Ni 121°) and 2 La at 2.63 Å", "O3": "2 B at 1.48 and 1.52 Å (118° apart), 1 Ni at 2.09 Å and 1 La at 2.66 Å"}, "shortest_distances_of_other_pairs_Å": {"La–Ni": 3.58}, "lowest_mixture_of_other_formulas": [{"formula": "La4B14O27", "space_group": "C2/c", "share_of_atoms": 0.75, "formation_energy_eV_per_atom": -3.034, "structure_is_from": "the Materials Project"}, {"formula": "NiO", "space_group": "Fm-3m", "share_of_atoms": 0.167, "formation_energy_eV_per_atom": -1.234, "structure_is_from": "the Materials Project"}, {"formula": "LaBO3", "space_group": "Pnma", "share_of_atoms": 0.083, "formation_energy_eV_per_atom": -3.432, "structure_is_from": "the Materials Project"}], "energy_above_that_mixture_meV_per_atom": -26}, "structure": {"cell": {"a": 8.032, "b": 11.842, "c": 4.605}, "sites": [["La", "4e", 0.25, 0.25, 0], ["Ni", "4c", 0, 0, 0], ["B", "4b", 0.25, 0, 0.5], ["B", "8m", 0, 0.135, 0.4598], ["O", "4g", 0, 0.25, 0.3258], ["O", "8m", 0, 0.1398, 0.7636], ["O", "16o", 0.1475, 0.0758, 0.3177]], "relaxed_in": "r²SCAN+U (U = 2.4 eV on Ni)", "before_relaxation": {"source": "a calculated one from the Open Quantum Materials Database", "space_group": "Cmme", "cell": {"a": 8.003, "b": 11.813, "c": 4.575}, "sites": [["La", "4e", 0.25, 0.25, 0], ["Ni", "4c", 0, 0, 0], ["B", "4b", 0.25, 0, 0.5], ["B", "8m", 0, 0.1351, 0.4596], ["O", "4g", 0, 0.25, 0.3246], ["O", "8m", 0, 0.1399, 0.7667], ["O", "16o", 0.148, 0.076, 0.3149]]}}, "notes_on_the_results": {"notes": ["Through its 10 O, La shares faces with 2 La, edges with 4 Ni and 4 B, and corners with 8 B. Through its 6 O, Ni shares edges with 4 La and 2 B, and corners with 6 B. Through its 4 O, B1 shares corners with 4 La, 4 Ni and 4 B (B–O–B 118°). Through its 4 O, B2 shares edges with 2 La and 1 Ni, and corners with 2 La, 1 Ni and 3 B (B–O–B 118 to 131°).", "The formation energy is relative to double hcp La, Ni's fitted energy, α-rhombohedral B and O₂'s fitted energy.", "The relaxed crystal is itself among the listed phases, one from OQMD.", "Occupations of the d shells' natural orbitals, out of 1 for each spin, with U = 2.4 eV on Ni: Ni, majority 1.00 × 4, 0.99 and minority 1.00, 0.99 × 2, 0.17, 0.13.", "The band gap is indirect, from the zone-boundary point k = (0.5, 0.5, 0) to a point near k = (0.44, 0, 0). At their nearest, the two edges' k-points lie 0.27 Å⁻¹ apart. The least direct gap lies at a point near k = (0.5, 0, 0). Here k is in the reciprocal axes of the conventional cell."]}, "run_times": {"relaxation_and_ground_state": ["The learned potential PET-OMat, first guess at the structure, which DFT may not use (24 atoms): 15 s on 4 vCPUs (AMD EPYC).", "r²SCAN+U single point, 6 runs (24 atoms): from 13 s (54 k-points, light settings) to 20 s (60 k-points, spin-polarised, light settings) on 4 vCPUs (AMD EPYC), summing to 97 s.", "r²SCAN+U single point, 11 runs (spin-polarised): from 7 s (24 atoms, 54 k-points, light settings) to 19 s (24 atoms, 192 k-points) on 16 vCPUs (AMD EPYC), summing to 2.2 min.", "r²SCAN+U relaxation (24 atoms, 54 k-points, spin-polarised, 6 steps): 15 s on 16 vCPUs (AMD EPYC).", "r²SCAN+U single point with band energies, 3 runs (24 atoms, 192 k-points, spin-polarised): from 17 s (bands at 15 k-points) to 42 s (bands at 54 k-points) on 16 vCPUs, summing to 87 s.", "Together these used 71 vCPU-minutes."]}}